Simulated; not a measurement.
{"formula": "EuOCl", "space_group": "P4/nmm", "property": "Mössbauer parameters", "of": {"nucleus": "151Eu"}, "method": {"name": "r²SCAN", "program": "dft", "known_error": "In our tests its isomer shifts missed 26 measured ones by 1.3 mm/s on average, of a range of 14."}, "notes": ["The parameters are for atoms at rest. Velocities are for the γ ray of 21.54 keV. The coupling is eQVzz, for the ground level's tabulated quadrupole moment Q of +903 mb (Stone, IAEA, INDC(NDS)-0833, 2021).", "The isomer shift is against EuF₃, from the density at the nucleus by a straight line that is fitted to the measured shifts of 26 sites. It spreads the shifts of Eu(II) about half as widely again as they are measured. For Eu(III) it has held only in oxides and a fluoride. Beside Cl and Br, r²SCAN left that ion partly divalent, and its shift 4 mm/s too low. We haven't compared this nucleus's calculated couplings with measured ones.", "Spin–orbit coupling is left out, which can move the gradients at and beside Eu. In our tests it moved some heavy elements' by next to nothing, and Bi's in Bi₂Se₃ by over half.", "The gradients are those of the magnetic state, whose order, uneven filling of the orbitals or slight distortion can give a site a gradient or an asymmetry that the structure's symmetry forbids.", "In a metal, Eu that is really trivalent or of intermediate valence can come out too nearly divalent, with a shift that is several mm/s too low.", "The remaining notes are on the crystal's structure and ground state.", "r²SCAN can make the volume of a compound of divalent Eu 5% too small. It also binds trivalent Eu too weakly, by about 0.6 eV for each Eu atom beyond its usual error, in our test against measurement.", "r²SCAN can choose the wrong magnetic order in a metal."], "caution": "The crystal's structure or ground state is in some doubt; see the notes after the results.", "values": {"sites": {"Eu": {"isomer_shift_mm_per_s": 0.6, "quadrupole_coupling_mm_per_s": null}}}, "structure": {"origin_choice": 2, "cell": {"a": 3.929, "c": 6.919}, "sites": [["Eu", "2c", 0.25, 0.25, 0.1734], ["O", "2a", 0.75, 0.25, 0], ["Cl", "2c", 0.25, 0.25, 0.6329]], "relaxed_in": "r²SCAN", "starting_structure": "a measured one from the Crystallography Open Database"}, "ground_state": {"method": "r²SCAN", "program": "dft", "energy_above_hull_meV_per_atom": 0, "magnetic_order": "ferromagnetic", "kind_of_order_is_decided_in_this_method": false}, "notes_on_the_results": {"notes": ["At Eu the calculation gives a quadrupole coupling eQVzz of +10.44 mm/s, from Vzz = +8.30 along c and η = 0, with Vzz in 10²¹ V/m².", "No quadrupole coupling is given as a value, since the f shell isn't half full, and this calculation can't be relied on for which of its orbitals are filled.", "No hyperfine field is given, since in our tests at Eu and Gd its contact part was 3 to 8 times the whole measured field.", "The remaining notes are on the crystal's structure and ground state.", "Its Eu has a moment of about 6 μB, which marks it as trivalent, or nearly so. The real trivalent ion has no moment in its ground state, since its orbital moment, which is left out here, cancels its spin. r²SCAN also puts its one empty majority-spin 4f level at or just above the Fermi level, which closes any real gap or makes it far too narrow.", "The magnetic order is undecided, since the lowest states are too close to rank with confidence.", "r²SCAN puts europium's filled 4f states too high, which often closes a gap, and then makes its magnetic order unreliable. In that functional the crystal's electrons nearly fill whole bands, so the real one may well be a semiconductor."]}, "run_times": {"this_property": ["r²SCAN single point with electric field gradients, 2 runs (6 atoms, spin-polarised): 22 s (1,728 k-points) and 37 s (3,600 k-points) on 16 vCPUs (AMD EPYC)."]}}